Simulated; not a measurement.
{"formula": "TiO", "space_group": "Cm", "property": "plasma frequency and Fermi velocity", "method": {"name": "r²SCAN+U (U = 1.4 eV on Ti)", "program": "The DFT code and BoltzTraP2 26.3.1", "known_error": "In our tests on 28 metals, its plasma frequencies missed the measured ones by 13% in the median and were mostly too high, most of all in the magnets Fe and FeSn, at 1.7 and 2.6 times the measured."}, "notes": ["BoltzTraP2 interpolated the bands from 1018 irreducible k-points. The sums over the Fermi surface are at 300 K, without spin–orbit coupling. The plasma frequency is Drude's, unscreened. All electrons are taken to have one mean free path λ, which isn't calculated. Correlations that make electrons heavier are left out.", "These figures depend on the U, and this method can leave a real Mott insulator metallic.", "These are the figures of the magnetic order that is given, and can change much with that order.", "The remaining notes are on the crystal's structure and ground state.", "r²SCAN+U can choose the wrong magnetic order, or give one to a crystal that really has none.", "A U can give moments to a compound with one d electron that really has none, as it does the metal SrVO₃, and VO₂, whose ions really pair."], "caution": "The crystal's structure or ground state is in some doubt; see the notes after the results.", "values": {"plasma_frequency_eV": 1.88, "rms_fermi_velocity_1e5_m_per_s": 3.82, "resistivity_times_mean_free_path_1e-16_ohm_m2": 54.9, "lowest_plasma_frequency_eV": 0.69, "highest_plasma_frequency_eV": 2.93, "resistivity_times_mean_free_path_along_best_axis_1e-16_ohm_m2": 23.4, "resistivity_times_mean_free_path_along_worst_axis_1e-16_ohm_m2": 295, "spin_polarisation_of_current_percent": -27}, "structure": {"cell": {"a": 9.473, "b": 4.211, "c": 8.57, "beta": 116.15}, "sites": [["Ti", "2a", 0, 0, 0], ["Ti", "2a", 0.0023, 0, 0.4845], ["Ti", "2a", 0.2261, 0, 0.3586], ["Ti", "2a", 0.4974, 0, 0.2348], ["Ti", "2a", 0.5133, 0, 0.7491], ["Ti", "2a", 0.7434, 0, 0.6395], ["Ti", "2a", 0.777, 0, 0.1262], ["O", "2a", 0.2552, 0, 0.1277], ["O", "2a", 0.2589, 0, 0.6162], ["O", "2a", 0.4908, 0, 0.4843], ["O", "2a", 0.5209, 0, 1.0055], ["O", "2a", 0.7523, 0, 0.8742], ["O", "2a", 0.7453, 0, 0.3732], ["O", "2a", 0.987, 0, 0.7361]], "relaxed_in": "r²SCAN+U (U = 1.4 eV on Ti)", "starting_structure": "a calculated one from the Open Quantum Materials Database"}, "ground_state": {"method": "r²SCAN+U", "program": "dft", "energy_above_hull_meV_per_atom": 68, "magnetic_order": "ferrimagnetic"}, "notes_on_the_results": {"notes": ["The plasma frequency is 2.93 eV along b, 1.25 at 9° from a and 0.69 at 9° from the normal to the ab plane, with a root mean square of 1.88.", "The resistivity times λ is 23.4 × 10⁻¹⁶ Ω m² along b, 117 at 11° from a and 295 at 11° from the normal to the ab plane, with a harmonic mean of 54.9.", "The mean plasma frequency is 1.14 eV for the majority spin and 1.50 eV for the minority spin, which add in squares. In these sums the two spins have 0.04 and 0.06 states per eV and atom, with root-mean-square velocities of 3.48 and 4.07 × 10⁵ m/s. With one relaxation time, the current's spin polarisation is 27%, in favour of the minority spin.", "The remaining notes are on the crystal's structure and ground state.", "Another structure of this formula, one from the Materials Project in space group P-62m, lies 56 meV per atom below the crystal.", "The lowest calculated mixture of competing phases rests on the fitted energy of Ti, with which that metal's compounds are usually off by 0.1 eV for each of its atoms, and seldom by over 0.3. Alloys and other metal-rich compounds of Ti are left out in r²SCAN+U, and one of them might lower the mixture.", "The crystal comes out as a metal with its U, which suits insulators: a U favours moments, and an order of charges or orbitals that would open a gap can be missed."]}, "run_times": {"this_property": ["r²SCAN+U single point with band energies, 5 runs (14 atoms, 576 k-points, spin-polarised): from 68 s (bands at 320 k-points) to 1.9 min (bands at 134 k-points) on 16 vCPUs (Intel Xeon), summing to 8.0 min.", "BoltzTraP2, band interpolation and Boltzmann transport, 3 runs (14 atoms): from 3 s (7 bands, 134 irreducible k-points) to 6 s (7 bands, 1,018 irreducible k-points) on 4 vCPUs (AMD EPYC), summing to 13 s.", "Together these used 2.1 vCPU-hours."]}}